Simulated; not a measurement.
{"formula": "BaCeInBr6", "space_group": "P-31c", "property": "relaxed structure and formation energy", "method": {"name": "r²SCAN+U (U = 1 eV on Ce)", "program": "dft", "known_error": "On oxides and halides of Ce and uranium in our tests, it missed measured formation enthalpies by 0.04 eV per atom on average."}, "notes": ["A learned potential took the relaxation's first steps, and DFT finished it. No distortion of lower symmetry was looked for, except any that an order of spins or orbitals brings, so the crystal may be unstable against one.", "The hull is built from a list of measured and predicted phases of these elements, in the same method. Most of those were relaxed by a learned potential and then loosely by DFT, which in a few left the potential's cell as it was.", "The energies of the metals with a U, and of O₂, F₂ and Cl₂, each have a shift that is fitted to measured formation enthalpies.", "Through its 6 Br, Ba shares edges with 3 Ce, and corners with 6 In. Through its 6 Br, Ce shares edges with 3 Ba, and corners with 6 In. Through its 6 Br, In shares corners with 6 Ba and 6 Ce.", "Our list of phases has no other structure of this formula, so none was compared.", "The electrons with a U may settle in several states, and this is the lowest that a search found in this cell. The moment on Ce is the spin alone, without the orbital moment, which opposes the spin and is usually larger.", "In our tests on UO₂, CeO₂ and CeF₃, the gap in r²SCAN+U was about 1 to 3 eV too narrow (against the measured gaps in Chen and Kaltsoyannis, J. Phys. Chem. C 126, 11426, 2022; Lukens et al., Chemical Science, 2023; and Itoh et al., Journal of Luminescence, 2009).", "r²SCAN+U can choose the wrong magnetic order, or give one to a crystal that really has none."], "caution": "Some of these results are doubtful; see the notes after them.", "values": {"formation_energy_eV_per_atom": -1.96, "energy_above_hull_meV_per_atom": 63, "band_gap_eV": 2.13, "gap_is_direct": true, "least_direct_gap_eV": 2.13, "density_g_per_cm3": 3.87, "volume_Å3_per_atom": 41.53, "magnetic_order": "ferromagnetic", "kind_of_order_is_decided_in_this_method": false, "net_moment_μB_per_formula_unit": 1.0, "dimensions_of_bonding": 3, "is_polar": false, "nearest_neighbours_Å": {"Ce–Br": 2.93, "Ba–Br": 3.23, "In–Br": 3.33}, "neighbours": {"Ba": "6 Br at 3.23 Å [BaBr₆ octahedron, angles 77 to 96°]", "Ce": "6 Br at 2.93 Å [CeBr₆ octahedron]", "In": "6 Br at 3.33 Å [InBr₆ octahedron, angles 83 to 97°]", "Br": "1 Ce at 2.93 Å, 1 Ba at 3.23 Å and 1 In at 3.33 Å"}, "lowest_mixture_of_other_formulas": [{"formula": "CeIn2Br5", "space_group": "Pnma", "share_of_atoms": 0.444, "formation_energy_eV_per_atom": -1.519, "structure_is_from": "Alexandria"}, {"formula": "BaBr2", "space_group": "Pnma", "share_of_atoms": 0.333, "formation_energy_eV_per_atom": -2.547, "structure_is_from": "the Materials Project"}, {"formula": "CeBr3", "space_group": "P6_3/m", "share_of_atoms": 0.222, "formation_energy_eV_per_atom": -2.246, "structure_is_from": "the Materials Project"}], "energy_above_that_mixture_meV_per_atom": 63}, "structure": {"cell": {"a": 8.066, "c": 13.267}, "sites": [["Ba", "2c", "1/3", "2/3", 0.25], ["Ce", "2d", "2/3", "1/3", 0.25], ["In", "2b", 0, 0, 0], ["Br", "12i", 0.0285, 0.3704, 0.6263]], "relaxed_in": "r²SCAN+U (U = 1 eV on Ce)", "before_relaxation": {"source": "a calculated one from the Alexandria database", "space_group": "P-31c", "cell": {"a": 8.093, "c": 13.641}, "sites": [["Ba", "2c", "1/3", "2/3", 0.25], ["Ce", "2d", "2/3", "1/3", 0.25], ["In", "2b", 0, 0, 0], ["Br", "12i", 0.0301, 0.3706, 0.6291]]}}, "notes_on_the_results": {"notes": ["The formation energy is relative to bcc Ba, Ce's fitted energy, tetragonal In and solid Br₂.", "The magnetic order is undecided, since the lowest states are too close to rank with confidence. The spins lie 8.1 Å or more apart and hardly couple, so they would be paramagnetic at all but the lowest temperatures.", "Occupations of the f shells' natural orbitals, out of 1 for each spin, with U = 1 eV on Ce: Ce, majority 1.00, 0.04, 0.03 × 2, 0.01 × 3 and minority 0.02 × 3, 0.01 × 3, 0.00.", "The band gap is direct, at M. Both edges of the gap belong to the majority spin. The valence bands are as high at Γ, to within 0.01 eV."]}, "run_times": {"relaxation_and_ground_state": ["The learned potential PET-MAD, first guess at the structure, which DFT may not use (18 atoms): 17 s on 4 vCPUs (AMD EPYC).", "r²SCAN+U single point, 8 runs (18 atoms): from 45 s (12 k-points, spin-polarised, light settings) to 2.2 min (18 k-points, spin-polarised) on 4 vCPUs (Intel Xeon), summing to 10 min.", "r²SCAN+U single point, 4 runs (36 atoms, spin-polarised, light settings): from 26 s (9 k-points) to 83 s (16 k-points) on 16 vCPUs (Intel Xeon), summing to 4.2 min.", "r²SCAN+U search for the lowest filling of the orbitals, 2 runs (18 atoms, 2×2×2 k-mesh, spin-polarised, light settings): 41 to 61 s each on 4 vCPUs (Intel Xeon).", "r²SCAN+U relaxation, 3 runs (18 atoms, spin-polarised): from 85 s to 2.0 min (both of those: 75 k-points, 2 steps) on 16 vCPUs (Intel Xeon), summing to 5.0 min.", "r²SCAN+U single point with band energies, 2 runs (18 atoms, 75 k-points, spin-polarised): 67 s (bands at 20 k-points) and 2.4 min (bands at 33 k-points) on 16 vCPUs (Intel Xeon).", "Together these used 4.2 vCPU-hours."]}}